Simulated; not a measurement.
{"formula": "Sr2Au4Zn3Al", "space_group": "P-4m2", "property": "plasma frequency and Fermi velocity", "method": {"name": "r²SCAN", "program": "The DFT code and BoltzTraP2 26.3.1", "known_error": "In our tests on 28 metals, its plasma frequencies missed the measured ones by 13% in the median and were mostly too high, most of all in the magnets Fe and FeSn, at 1.7 and 2.6 times the measured."}, "notes": ["BoltzTraP2 interpolated the bands from 1560 irreducible k-points. The sums over the Fermi surface are at 300 K, without spin–orbit coupling. The plasma frequency is Drude's, unscreened. All electrons are taken to have one mean free path λ, which isn't calculated. Correlations that make electrons heavier are left out."], "values": {"plasma_frequency_eV": 4.63, "rms_fermi_velocity_1e5_m_per_s": 6.69, "resistivity_times_mean_free_path_1e-16_ohm_m2": 16.2, "lowest_plasma_frequency_eV": 3.56, "highest_plasma_frequency_eV": 5.09, "resistivity_times_mean_free_path_along_best_axis_1e-16_ohm_m2": 13.1, "resistivity_times_mean_free_path_along_worst_axis_1e-16_ohm_m2": 30.7}, "structure": {"cell": {"a": 4.567, "c": 10.204}, "sites": [["Sr", "2g", 0, 0.5, 0.2432], ["Au", "1a", 0, 0, 0], ["Au", "1b", 0.5, 0.5, 0], ["Au", "2g", 0, 0.5, 0.6239], ["Zn", "1c", 0.5, 0.5, 0.5], ["Zn", "2g", 0, 0.5, 0.8753], ["Al", "1d", 0, 0, 0.5]], "relaxed_in": "r²SCAN", "starting_structure": "a calculated one from the Alexandria database"}, "ground_state": {"method": "r²SCAN", "program": "dft", "energy_above_hull_meV_per_atom": 12, "magnetic_order": "none"}, "notes_on_the_results": {"notes": ["The plasma frequency is 5.09 eV in the ab plane and 3.56 along c, with a root mean square of 4.63. On their own k-mesh, these sums have 0.39 states per eV and atom at the Fermi level.", "The resistivity times λ is 13.1 × 10⁻¹⁶ Ω m² in the ab plane and 30.7 along c, with a harmonic mean of 16.2."]}, "run_times": {"this_property": ["r²SCAN single point with band energies (10 atoms, 216 k-points, bands at 50 k-points): 35 s on 4 vCPUs (AMD EPYC).", "r²SCAN single point with band energies, 9 runs (10 atoms, 216 k-points): from 16 s (bands at 105 k-points) to 40 s (bands at 320 k-points) on 16 vCPUs (AMD EPYC), summing to 5.0 min.", "BoltzTraP2, band interpolation and Boltzmann transport, 5 runs (10 atoms, 10 bands): from 9 s (105 irreducible k-points) to 35 s (1,560 irreducible k-points) on 4 vCPUs (AMD EPYC), summing to 77 s.", "Together these used 87 vCPU-minutes."]}}